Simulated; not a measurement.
{"formula": "YIrAl", "space_group": "Pnma", "property": "surface energy and work function", "of": {"face": "(1 0 1)", "termination": "YIr, with Y at 0.32 Å beneath it as cut"}, "method": {"name": "r²SCAN on a slab", "program": "dft", "known_error": "In our r²SCAN tests, work functions were 0.2 eV too low on average and up to 0.7 (37 faces of 16 crystals), and five elements' mean surface energies within 21% of measurement; compounds' are untested."}, "notes": ["The surface stress is rough: in our test on one face of a metal, it went from 0.8 to 1.9 N/m with the mesh and the thickness.", "The cut breaks 13.6 Y–Al (3.24 to 3.30 Å), 13.6 Y–Ir (2.88 to 2.99 Å), 13.6 Y–Y (3.56 to 3.61 Å) and 4.5 Ir–Al (2.68 Å) bonds per nm², for the two new faces together.", "The slab is bare and stoichiometric. A learned potential (PET-OMat) chose its cut and starting positions, from which r²SCAN relaxed it. A reconstruction may have been missed, and no other thickness was tried.", "The values leave out spin–orbit coupling."], "values": {"surface_energy_J_per_m2": 1.39, "work_function_eV": 3.21, "tensile_surface_stress_averaged_over_directions_N_per_m": 2.0, "outer_atoms_move_out_from_slab_middle_A": {"Ir": -0.23, "Y": -0.05}}, "structure": {"cell": {"a": 6.872, "b": 4.218, "c": 7.904}, "sites": [["Y", "4c", 0.0313, 0.25, 0.1794], ["Ir", "4c", 0.27, 0.25, 0.8794], ["Al", "4c", 0.1386, 0.25, 0.5603]], "relaxed_in": "r²SCAN", "starting_structure": "a calculated one from the Materials Cloud three-dimensional crystals database, as copied in the data set Massive Atomic Diversity", "slab": {"atoms": 36, "thickness_A": 15.6, "surface_cell": {"a": 4.22, "b": 10.47, "gamma": 90.0}}}, "ground_state": {"method": "r²SCAN", "program": "dft", "energy_above_hull_meV_per_atom": 0, "magnetic_order": "none"}, "run_times": {"this_property": ["The learned potential PET-OMat, first guess at the structure, which DFT may not use (12 atoms): 9 s on 4 vCPUs (AMD EPYC).", "The learned potential PET-OMat, screening and relaxations of candidate slabs, 3 runs (at most 112 atoms): from 40 s (1 face) to 3.0 min (13 faces) on 16 vCPUs (AMD EPYC), summing to 4.7 min.", "r²SCAN relaxation in a fixed cell, 3 runs (cell with vacuum): from 25 s (24 atoms, 45 k-points, 5 steps) to 52 s (24 atoms, 54 k-points, 5 steps) on 16 vCPUs (AMD EPYC), summing to 2.1 min.", "r²SCAN single point, 6 runs: from 12 s (12 atoms, 910 k-points) to 55 s (36 atoms, 78 k-points, cell with vacuum) on 16 vCPUs (AMD EPYC), summing to 3.0 min.", "Together these used 2.6 vCPU-hours.", "These runs were for 3 cuts of its faces together."]}}